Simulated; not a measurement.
{"material": "amorphous Si₅₃B₄₇ oxide", "family": "silicate glasses and oxynitrides", "design": {"base": "Si", "second": "B", "second_percent": 47, "third": null, "third_percent": 0, "fourth": null, "fourth_percent": 0, "nitrogen": 0}, "nominal_atomic_percent": {"B": 17.0, "O": 63.83, "Si": 19.17}, "method": "One cell of this glass, which learned potentials quenched from the melt and DFT then relaxed. One cell's values scatter about the glass's. Springs kept the hot anions from pairing. So fast a quench leaves more disorder than a real glass has, and the composition may really crystallise or unmix. VASP then calculated the cells in r²SCAN+rVV10 at one k-point, without spin. A cell counts as relaxed if no force is over 0.15 eV/Å. A learned potential proposes how the ions follow a strain or a field, and directions in which it slides are pinned. That can leave one cell's modulus a fifth too high. The moduli are Voigt's averages, an upper bound. Neighbours are counted within 1.32 times the cation's usual distance to its three nearest anions, and their means are over the cations. The mean bond length averages each kind of bond's median. The formation energy is from the elements' crystals and molecules, whose runs had their own cutoff and k-meshes, with no correction. The electrons' responses are plain r²SCAN's. The spectrum is of independent electrons on a finer mesh, with the empty bands raised by HSE06's shift. Tauc's line is fitted where α is 30,000 to 200,000 per cm, and no gap is given where it ends well below the cells' lowest transitions. The index is at 633 nm, from ε∞ in a finite field, with that spectrum's dispersion.", "check_against_measurements": {"summary": "Against measurements on dense films and bulk glasses of oxides and oxynitrides, this method's mean error, and its root-mean-square error in a change, were: density 1% low and 5% (45 cases); Young's modulus 18% low and 21% (29 cases); index 1% high and 3% (34 cases); dielectric constant κ 3% low and 37% (76 cases); Tauc gap 13% low and 23% (31 cases, and 1 with no value). Over amorphous materials of all sorts, they were 1% high and 2% for 50 bond lengths, and 1% high and 13% for 53 coordination numbers. No formation energy or thermal conductivity was compared.", "properties": {"density": {"bar": "met", "least_change_taken_as_resolved": "12%"}, "Young's modulus": {"bar": "missed, with an error in a change of 21% (23% among films), against a bar of 11% and 64% for predicting no change", "least_change_taken_as_resolved": "26%"}, "refractive index": {"bar": "missed, with an error in a change of 4.1% among films, against a bar of 3.5% and 19% for predicting no change", "least_change_taken_as_resolved": "7%"}, "dielectric constant κ": {"bar": "missed, with an error in a change of 37% (45% among films), against a bar of 15% and 90% for predicting no change", "least_change_taken_as_resolved": "57%"}, "Tauc gap": {"bar": "missed, with an error in a change of 23%, against a bar of 9% and 39% for predicting no change", "least_change_taken_as_resolved": "26%"}, "mean bond length": {"bar": "missed, with an error in a change of 2.7% among films, against a bar of 2% and 22% for predicting no change", "least_change_taken_as_resolved": "4%"}, "mean coordination number": {"bar": "missed, with an error in a change of 13% (15% among films), against a bar of 10% and 69% for predicting no change", "least_change_taken_as_resolved": "17%"}}}, "atoms_in_the_cell": {"B": 16, "O": 62, "Si": 19}, "density_g_per_cm3": 2.023, "youngs_modulus_gpa": 47.324, "mean_coordination": 3.543, "mean_bond_length_angstrom": 1.521, "formation_energy_ev_per_atom": -2.797, "bulk_modulus_gpa": 25.549, "shear_modulus_gpa": 19.863, "failures": [], "structure_from_the_learned_potential": {"cubic_cell_side_angstrom": 11.185, "positions_angstrom": {"B": [[8.552, 10.61, 6.117], [0.699, 9.37, 0.696], [4.368, 9.576, 1.86], [1.773, 2.505, 7.905], [0.274, 9.085, 6.857], [10.669, 6.952, 7.75], [4.493, 10.729, 5.865], [5.314, 0.087, 3.462], [8.629, 0.442, 8.318], [3.892, 1.861, 6.651], [9.776, 8.59, 5.118], [3.256, 6.397, 7.339], [7.761, 3.558, 0.864], [10.457, 0.828, 0.895], [1.051, 0.13, 7.879], [0.944, 11.112, 10.45]], "O": [[5.084, 10.665, 2.266], [9.137, 8.441, 1.959], [10.747, 9.055, 11.153], [2.995, 5.715, 8.492], [4.648, 9.083, 0.64], [9.428, 7.517, 4.357], [8.833, 9.559, 5.317], [8.117, 3.247, 2.138], [3.078, 2.596, 7.486], [0.863, 8.869, 1.947], [0.886, 5.168, 4.477], [7.237, 2.758, 5.375], [7.28, 6.141, 8.604], [5.819, 4.623, 4.387], [1.037, 1.427, 7.468], [6.334, 0.998, 3.514], [2.333, 6.379, 6.327], [7.507, 0.219, 5.723], [5.998, 9.005, 9.666], [0.832, 10.317, 6.981], [9.213, 10.934, 7.271], [1.28, 4.486, 1.91], [3.417, 8.971, 2.618], [10.347, 3.679, 3.448], [4.333, 7.054, 10.23], [3.187, 4.848, 11.069], [6.904, 7.84, 6.658], [11.03, 8.713, 5.606], [1.238, 3.491, 8.684], [11.156, 0.79, 10.887], [4.86, 9.489, 6.314], [8.372, 8.56, 8.746], [9.791, 10.946, 1.428], [8.191, 2.739, 11.039], [2.248, 6.82, 1.316], [9.408, 6.899, 7.169], [3.972, 0.485, 6.737], [6.586, 7.247, 0.399], [5.249, 4.674, 9.453], [0.183, 8.141, 7.847], [7.919, 6.267, 2.537], [1.836, 7.51, 3.935], [9.988, 3.947, 9.575], [10.414, 1.989, 1.58], [5.332, 6.073, 2.321], [7.005, 4.677, 0.637], [1.565, 10.289, 0.197], [5.954, 4.567, 6.927], [4.434, 7.086, 7.223], [8.925, 1.474, 3.84], [4.671, 2.561, 5.766], [7.511, 3.527, 8.661], [10.536, 6.137, 2.451], [3.443, 5.487, 4.082], [8.12, 9.697, 11.073], [9.189, 1.584, 8.776], [0.735, 5.317, 10.667], [1.347, 11.007, 9.178], [5.259, 7.291, 4.708], [4.536, 10.995, 4.535], [0.036, 5.814, 8.218], [7.533, 11.08, 8.937]], "Si": [[0.242, 4.624, 9.281], [8.734, 2.951, 9.525], [6.494, 4.739, 8.434], [9.446, 2.551, 2.752], [5.354, 7.95, 6.195], [3.945, 5.55, 9.814], [2.131, 6.149, 4.748], [0.173, 4.86, 3.054], [5.897, 3.613, 5.632], [7.487, 1.369, 4.588], [6.721, 6.048, 1.479], [7.488, 9.603, 9.598], [9.414, 9.494, 0.799], [9.276, 7.092, 2.823], [2.132, 8.003, 2.435], [5.391, 8.075, 10.846], [7.968, 7.339, 7.769], [1.851, 5.371, 0.665], [4.987, 5.902, 3.891]]}}, "structure_relaxed_by_dft": {"cubic_cell_side_angstrom": 11.171, "positions_angstrom": {"B": [[8.553, 10.587, 6.107], [0.687, 9.338, 0.676], [4.362, 9.594, 1.845], [1.771, 2.518, 7.904], [0.292, 9.076, 6.831], [10.664, 6.953, 7.745], [4.483, 10.715, 5.863], [5.304, 0.114, 3.457], [8.625, 0.437, 8.308], [3.894, 1.86, 6.661], [9.772, 8.552, 5.11], [3.241, 6.399, 7.338], [7.742, 3.541, 0.872], [10.452, 0.833, 0.882], [1.059, 0.13, 7.852], [0.954, 11.089, 10.423]], "O": [[5.069, 10.691, 2.252], [9.125, 8.43, 1.959], [10.711, 9.04, 11.122], [2.982, 5.706, 8.486], [4.66, 9.084, 0.634], [9.413, 7.479, 4.352], [8.827, 9.52, 5.326], [8.11, 3.245, 2.148], [3.078, 2.612, 7.481], [0.839, 8.834, 1.929], [0.861, 5.196, 4.479], [7.259, 2.767, 5.369], [7.286, 6.135, 8.611], [5.799, 4.601, 4.369], [1.041, 1.436, 7.468], [6.328, 1.023, 3.52], [2.312, 6.4, 6.33], [7.51, 0.213, 5.71], [5.981, 8.983, 9.632], [0.841, 10.316, 6.936], [9.213, 10.922, 7.26], [1.288, 4.48, 1.925], [3.401, 8.992, 2.595], [10.342, 3.666, 3.457], [4.314, 7.039, 10.224], [3.181, 4.827, 11.06], [6.9, 7.818, 6.651], [11.03, 8.676, 5.589], [1.236, 3.497, 8.691], [11.166, 0.793, 10.87], [4.865, 9.474, 6.303], [8.367, 8.552, 8.738], [9.773, 10.938, 1.406], [8.173, 2.72, 11.033], [2.26, 6.811, 1.324], [9.405, 6.902, 7.154], [3.953, 0.481, 6.739], [6.573, 7.231, 0.386], [5.24, 4.667, 9.433], [0.192, 8.146, 7.837], [7.889, 6.26, 2.531], [1.847, 7.524, 3.933], [9.972, 3.946, 9.591], [10.402, 1.995, 1.569], [5.304, 6.063, 2.311], [6.976, 4.657, 0.64], [1.561, 10.253, 0.184], [5.973, 4.581, 6.91], [4.428, 7.072, 7.215], [8.932, 1.456, 3.836], [4.704, 2.543, 5.79], [7.507, 3.517, 8.654], [10.508, 6.116, 2.426], [3.424, 5.482, 4.096], [8.083, 9.682, 11.064], [9.183, 1.575, 8.78], [0.728, 5.324, 10.673], [1.343, 10.973, 9.148], [5.258, 7.271, 4.702], [4.542, 10.993, 4.537], [0.032, 5.814, 8.222], [7.518, 11.061, 8.913]], "Si": [[0.237, 4.626, 9.285], [8.726, 2.941, 9.525], [6.497, 4.736, 8.427], [9.442, 2.543, 2.753], [5.351, 7.935, 6.191], [3.934, 5.534, 9.804], [2.114, 6.163, 4.753], [0.166, 4.856, 3.055], [5.91, 3.611, 5.628], [7.494, 1.371, 4.586], [6.696, 6.035, 1.47], [7.468, 9.59, 9.582], [9.385, 9.482, 0.794], [9.252, 7.075, 2.814], [2.129, 8.008, 2.428], [5.378, 8.064, 10.824], [7.967, 7.33, 7.762], [1.853, 5.364, 0.676], [4.969, 5.887, 3.884]]}}, "run_times": ["melt and quench on the learned potential PET-MAD-S 1.6, 6 runs (97 to 102 atoms): 3,824 to 8,134 s each on 4 vCPUs (AMD EPYC, Intel Xeon).", "r²SCAN+rVV10 relaxation in VASP, 6 runs (97 to 102 atoms): 249 to 910 s each on 16 vCPUs (AMD EPYC, Intel Xeon).", "r²SCAN response to a field in VASP, 4 runs (97 to 102 atoms): 766 to 1,856 s each on 16 vCPUs (AMD EPYC, Intel Xeon).", "r²SCAN response to a field in VASP (again, by damped steps, as the Born charges had missed their sum rule), 2 runs (97 to 102 atoms): 1,019 to 1,504 s each on 16 vCPUs (AMD EPYC, Intel Xeon).", "r²SCAN+rVV10 force constants in VASP, 4 runs (97 to 102 atoms): 427 to 870 s each on 16 vCPUs (AMD EPYC, Intel Xeon).", "r²SCAN+rVV10 elastic constants in VASP, 6 runs (97 to 102 atoms): 722 to 1,145 s each on 16 vCPUs (AMD EPYC, Intel Xeon).", "HSE06 levels in VASP, 4 runs (97 to 102 atoms): 106 to 145 s each on 16 vCPUs (AMD EPYC, Intel Xeon).", "r²SCAN optical spectrum in VASP, 4 runs (97 to 102 atoms): 299 to 399 s each on 16 vCPUs (AMD EPYC, Intel Xeon)."]}